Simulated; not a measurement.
{"formula": "KCd2AcF8", "space_group": "I-4m2", "property": "relaxed structure and formation energy", "method": {"name": "r²SCAN", "program": "dft", "known_error": "On oxides and halides in our tests, it missed measured formation enthalpies by 0.07 eV per atom and volumes by 1% on average."}, "notes": ["A learned potential took the relaxation's first steps, and DFT finished it. No distortion of lower symmetry was looked for, except any that an order of spins or orbitals brings, so the crystal may be unstable against one.", "The values with spin–orbit coupling rest on a further run, with no atom moved. All the others leave it out.", "The hull is built from a list of measured and predicted phases of these elements, in the same method. Most of those were relaxed by a learned potential and then loosely by DFT, which in a few left the potential's cell as it was.", "A label such as Cd1 counts that element's sites, in the structure's order.", "The formation energy is relative to bcc K, hcp Cd, fcc Ac and F₂ molecules.", "Our list of phases has no other structure of this formula, so none was compared.", "Actinium has no stable isotope, so this crystal is radioactive.", "The gap of a halide in r²SCAN is typically 25 to 35% too narrow, by our tests."], "values": {"formation_energy_eV_per_atom": -3.215, "energy_above_hull_meV_per_atom": 63, "cohesive_energy_eV_per_atom": 4.34, "band_gap_eV": 4.97, "gap_is_direct": false, "least_direct_gap_eV": 5.03, "density_g_per_cm3": 5.82, "volume_Å3_per_atom": 15.3, "magnetic_order": "none", "formation_energy_with_spin_orbit_eV_per_atom": -3.212, "band_gap_with_spin_orbit_eV": 4.93, "least_direct_gap_with_spin_orbit_eV": 5.03, "dimensions_of_bonding": 3, "is_polar": false, "nearest_neighbours_Å": {"Cd–F": 2.38, "Ac–F": 2.5, "K–F": 2.6}, "neighbours": {"K": "8 F at 2.60 Å [KF₈ cube]", "Cd1": "8 F at 2.38 Å [CdF₈ cube]", "Cd2": "8 F at 2.39 Å [CdF₈ cube]", "Ac": "8 F at 2.50 Å [AcF₈ cube]", "F": "2 Cd at 2.38 and 2.39 Å, 1 Ac at 2.50 Å and 1 K at 2.60 Å"}, "lowest_mixture_of_other_formulas": [{"formula": "KCdF3", "space_group": "Pnma", "share_of_atoms": 0.417, "formation_energy_eV_per_atom": -2.707, "structure_is_from": "the Materials Project"}, {"formula": "AcF3", "space_group": "P6_3cm", "share_of_atoms": 0.333, "formation_energy_eV_per_atom": -4.577, "structure_is_by_analogy": true}, {"formula": "CdF2", "space_group": "Fm-3m", "share_of_atoms": 0.25, "formation_energy_eV_per_atom": -2.495, "structure_is_from": "the Materials Project"}], "energy_above_that_mixture_meV_per_atom": 63}, "structure": {"cell": {"a": 5.729, "c": 11.183}, "sites": [["K", "2a", 0, 0, 0], ["Cd", "2b", 0, 0, 0.5], ["Cd", "2c", 0, 0.5, 0.25], ["Ac", "2d", 0, 0.5, 0.75], ["F", "16j", 0.2251, 0.2417, 0.3714]], "relaxed_in": "r²SCAN", "before_relaxation": {"source": "a calculated one from the Alexandria database", "space_group": "I-4m2", "cell": {"a": 5.802, "c": 11.375}, "sites": [["K", "2a", 0, 0, 0], ["Cd", "2b", 0, 0, 0.5], ["Cd", "2c", 0, 0.5, 0.25], ["Ac", "2d", 0, 0.5, 0.75], ["F", "16j", 0.2277, 0.2399, 0.3706]]}}, "notes_on_the_results": {"notes": ["Through its 8 F, each Cd shares edges with 4 Cd and 4 Ac. Through its 8 F, Ac shares edges with 8 Cd. That count leaves out K.", "No moments survive from a start with parallel spins.", "The band gap is indirect, from a point near k = (0.28, 0, 1) to Γ. The least direct gap lies at Γ. Here k is in the reciprocal axes of the conventional cell."]}, "run_times": {"relaxation_and_ground_state": ["The learned potential PET-MAD, first guess at the structure, which DFT may not use (12 atoms): 8 s on 4 vCPUs (AMD EPYC).", "r²SCAN single point, 3 runs (12 atoms): from 11 s (32 k-points) to 34 s (75 k-points, spin-polarised) on 4 vCPUs (Intel Xeon), summing to 70 s.", "r²SCAN relaxation (12 atoms, 75 k-points, 5 steps): 65 s on 4 vCPUs (Intel Xeon).", "r²SCAN single point with band energies, 2 runs (12 atoms, 75 k-points): 13 s (bands at 17 k-points) and 29 s (bands at 39 k-points) on 4 vCPUs.", "r²SCAN+SOC single point with band energies (12 atoms, 32 k-points, bands at 9 k-points): 89 s on 4 vCPUs (Intel Xeon).", "Together these used 18 vCPU-minutes."]}}